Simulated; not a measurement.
{"formula": "Mg2PdSn2", "space_group": "C2/m", "property": "optical response and colour of a metal", "method": {"name": "r²SCAN", "program": "dft", "known_error": "In our tests on 21 metals, its reflectance near 633 nm missed the measured one by 4 percentage points in the median, but by 19 to 28 in copper, TiN and AuAl₂, and in an earlier test by 38 in VN."}, "notes": ["The spectrum is that of independent particles, without local fields or spin–orbit coupling. The free electrons' damping isn't calculated, but taken as 0.1 eV. The transitions between bands are smeared by 0.1 eV, and their lifetimes, which would smooth peaks and dips, are left out.", "A reflectance is a flat surface's at normal incidence, and the colour is that of its mirror reflection in daylight. They and ε are means over polarisations. The film is free-standing and has that mean ε, and the sunlight is AM1.5G. The sphere is far smaller than the wavelength, and a value for a range is a mean over photon energy.", "The lowest plasmon is taken as the first energy at which ε₁ rises through zero with an ε₂ under 2, or under 5 if that zero is sharp. The strongest peak of energy loss can lie far higher. Over 8 eV ε₁ often grazes zero, so the plasmon can be many eV wide, and another zero could have counted. Its energy hasn't been tested against measurement.", "The remaining notes are on the crystal's structure and ground state.", "r²SCAN puts grey tin, the reference for Sn, about 0.1 eV per atom too far below white tin, the metal (against the real difference in Mehl et al., arXiv:2010.07168). So a metal's formation energy can be about 0.1 eV too high for each Sn atom, as our fit to measured intermetallics also finds, with a wide scatter. That changes its energy above the hull only where elemental Sn is a competing phase."], "caution": "The crystal's structure or ground state is in some doubt; see the notes after the results.", "values": {"unscreened_plasma_energy_of_free_electrons_eV": 4.43, "least_unscreened_plasma_energy_over_polarisations_eV": 3.4, "polarisation_of_plasmon_and_onset": "in the direction in which the crystal conducts best", "lowest_plasmon_eV": 13.5, "interband_onset_eV": null, "reflectance_percent": {"450 nm": 57, "550 nm": 56, "633 nm": 57, "650 nm": 57}, "permittivity_at_633_nm": {"ε1": 1.5, "ε2": 23}, "interband_ε2": {"0.5 eV": 53, "0.75 eV": 39, "1 eV": 29, "1.25 eV": 21, "1.5 eV": 20, "2 eV": 23, "3 eV": 15, "5 eV": 5.4}, "colour_CIELAB": {"L*": 80, "a*": 0, "b*": 0, "C*": 0}, "sunlight_absorbed_by_an_opaque_piece_percent": 39, "daylight_through_a_10_nm_film_percent": 19, "width_of_hyperbolic_range_eV": 0.0, "absorption_of_a_small_sphere_in_water_um2_per_um3": {"400 to 700 nm": 14, "700 to 1350 nm": 5.6}, "mean_interband_ε2_from_800_to_2500_nm": 30}, "structure": {"cell": {"a": 9.77, "b": 4.196, "c": 11.406, "beta": 109.35}, "sites": [["Mg", "4i", -0.0241, 0, 0.3047], ["Mg", "4i", 0.185, 0, 0.1464], ["Pd", "4i", 0.3071, 0, 0.6828], ["Sn", "4i", 0.3401, 0, 0.449], ["Sn", "4i", 0.4559, 0, 0.1067]], "relaxed_in": "r²SCAN", "starting_structure": "a guess, made by putting other elements into a known structure and scaling its cell"}, "ground_state": {"method": "r²SCAN", "program": "dft", "energy_above_hull_meV_per_atom": 71, "magnetic_order": "none"}, "notes_on_the_results": {"notes": ["The free electrons' plasma energy is 4.43 eV (5.5 along b, 4.1 at 31° from c and 3.4 at 12° from a). The plasmon is given for light polarised in the direction in which the crystal conducts best. That polarisation's ε₁ first rises through zero at 2.41 eV, but with an ε₂ of 13 that is too damped to count as a plasmon. The lowest zero that is sharp, or has little loss, is the plasmon at 13.50 eV.", "For light polarised in the direction in which the crystal conducts best, the ε₂ of the transitions between bands is already over 1 at 0.3 eV, the lowest energy that is looked at, so no onset is given. A clear window, in which it stays under 1 just above the plasmon, is looked for only where the plasmon lies under 5 eV.", "At 633 nm, by axis, ε is −7.4 + 26i at 13° from c, −3.3 + 14i along b and 15 + 30i at 33° from a. Depending on the polarisation, the reflectance runs from 53 to 63%, a contrast of 10 points.", "The absorption of a small sphere of it in water has no strong, clear peak between 0.5 and 5 eV, but rises to 94 μm² per μm³ by 5 eV. The sphere's plasmon needs ε₁ near −3.5 and a small ε₂.", "From 1.08 eV to 2.34 eV, ε₁ is negative for one polarisation and positive for another, and that is the widest of several such stretches. But to count as hyperbolic it has to be larger in size than ε₂ in both, and no such range is 0.05 eV wide. Within that stretch it comes nearest at 1.37 eV, where ε is −10 + 17i along b and 9.8 + 16i nearly perpendicular to the bc plane.", "The remaining notes are on the crystal's structure and ground state.", "The crystal's relaxation moved far from the starting structure.", "Another structure of this formula, one built by analogy with a form of Li₂PdSn₂, in space group I4_1/amd, lies 51 meV per atom below the crystal."]}, "run_times": {"this_property": ["r²SCAN single point with independent-particle optics (10 atoms, 288 k-points, 144-point k-mesh for the optics, 141 bands, k·p interpolation between the k-points): 95 s on 16 vCPUs (Intel Xeon)."]}}